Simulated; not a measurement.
{"formula": "Mn3Ge", "space_group": "P6_3/mmc", "property": "vacancy", "of": {"defect": "Mn vacancy", "charge": 0}, "method": {"name": "r²SCAN supercell, relaxed in a fixed cell", "program": "dft", "known_error": "In 25 pure metals the vacancy's energy was 0.3 eV from the measured one on average and up to 1.1 eV off; no alloy or metallic compound was checked, and of magnetic compounds only two oxides, whose O vacancies were 0.3 and 0.9 eV too high."}, "notes": ["It is in a ferrimagnetic supercell of 64 atoms that repeats every 10.3 Å.", "In the compound the chemical potential of Mn is at most its element's, and wherever it is lower, the vacancy costs less by as much.", "The remaining notes are on the crystal's structure and ground state.", "A real form can lie above another if it is made at high pressure or temperature. DFT can also misrank two forms, as r²SCAN puts rutile above anatase, and hcp Co above bcc.", "r²SCAN can give a metal moments that are too large, or that the real one lacks, and can choose the wrong order.", "r²SCAN's large moments on Mn made several metals' volumes over 5% too large in our tests."], "caution": "The crystal's structure or ground state is in some doubt; see the notes after the results.", "values": {"formation_energy_with_its_atom_put_in_its_element_eV": 0.62, "the_same_with_no_atom_moved_eV": 0.72, "element_as": "antiferromagnetic δ-Mn (space group Im-3m, lower in r²SCAN than its usual form)", "change_of_net_moment_muB": -1.7}, "structure": {"cell": {"a": 5.35, "c": 4.41}, "sites": [["Mn", "6h", 0.8339, 0.6678, 0.25], ["Ge", "2c", "1/3", "2/3", 0.25]], "relaxed_in": "r²SCAN", "starting_structure": "a calculated one from the Materials Project"}, "ground_state": {"method": "r²SCAN", "program": "dft", "energy_above_hull_meV_per_atom": 36, "magnetic_order": "ferrimagnetic"}, "notes_on_the_results": {"notes": ["A magnetic order or a slight distortion makes its Mn atoms unlike, and this is the cheapest that was calculated.", "Relaxing moves the nearest atoms: 8 Mn by 0.03 to 0.14 Å inwards; 4 Ge by 0.01 Å outwards on average.", "A learned potential (PET-OMat) gave DFT its first guesses, and found no other low minimum by pushing the atoms around this vacancy. Also relaxed: another Mn, 0.41 eV higher (its largest move is Mn's 0.07 Å). That comparison is only on the relaxation's coarser k-points.", "The remaining notes are on the crystal's structure and ground state.", "Another structure of this formula, one from our own calculations in space group I4/mmm, lies 29 meV per atom below the crystal.", "A non-collinear magnetic order, of which none was calculated, is likely to be lower.", "In its magnetic order, a distortion strains the crystal by up to 0.6% and shifts atoms by up to 0.06 Å, which is averaged out in the structure that is given."]}, "run_times": {"this_property": ["The learned potential PET-OMat, relaxations of a supercell with a vacancy (63 atoms, 2 defect positions): 59 s on 16 vCPUs (Intel Xeon).", "r²SCAN relaxation in a fixed cell, 3 runs (3×3×3 k-mesh, spin-polarised): from 2.5 min (64 atoms, 4 steps) to 6.7 min (63 atoms, 8 steps) on 16 vCPUs (AMD EPYC), summing to 12 min.", "r²SCAN single point, 2 runs (8 atoms, spin-polarised): 8 s (216 k-points) and 42 s (1,536 k-points) on 4 vCPUs.", "r²SCAN single point, 2 runs (63 atoms, 3×3×3 k-mesh, spin-polarised): 1.9 to 4.8 min each on 16 vCPUs (AMD EPYC).", "r²SCAN single point (63 atoms, 192 k-points, spin-polarised): 5.3 min on 32 vCPUs (AMD EPYC).", "Together these used 8.0 vCPU-hours.", "Its runs, timed or not, include those on the perfect crystal, but not any shared ones behind its element's energy."]}}